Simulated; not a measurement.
{"formula": "LiBiF4", "space_group": "I4_1/a", "property": "infrared spectrum", "method": {"name": "r²SCAN, from the harmonic vibrations at Γ and the Born charges", "program": "dft", "known_error": "In our tests of r²SCAN on 200 measured infrared and Raman lines of 41 crystals, half of the frequencies were within 1.6% and nine in ten within 7%, soft ones worst, but no intensity was compared with a measurement."}, "notes": ["By symmetry, the optical modes are 3Ag + 5Bg + 5Eg, seen in Raman spectra alone; 4Au + 4Eu, seen in infrared spectra alone; and 3Bu, seen in neither.", "Only a few kinds of bond are examined in naming a mode's motion, so it may also stretch others.", "The lines are at their harmonic, transverse frequencies. Stability away from Γ wasn't calculated. Intensities are areas, averaged over directions and for a mole of the formula as it's written. A relative one has the largest as 100, and is null where symmetry forbids the line. Brackets give the direction of the field that is absorbed. Only the main shares of the kinetic energy are given.", "The values leave out spin–orbit coupling.", "The remaining notes are on the crystal's structure and ground state.", "Without spin–orbit coupling, the gap in r²SCAN of a compound of Pb, Bi or Po can be far wider than the real one, as it is in PbTe and Bi₂Te₃.", "With spin–orbit coupling a gap in r²SCAN is usually too narrow, so it needn't be nearer the real one than the gap without."], "caution": "The crystal's structure or ground state is in some doubt; see the notes after the results.", "structure": {"origin_choice": 2, "cell": {"a": 5.264, "c": 11.239}, "sites": [["Li", "4a", 0, 0.25, 0.125], ["Bi", "4b", 0, 0.25, 0.625], ["F", "16f", 0.158, 0.0243, 0.795]], "relaxed_in": "r²SCAN", "starting_structure": "a measured one from the Crystallography Open Database"}, "values": {"infrared_active_lines": 8, "strongest_line_cm-1": 194, "its_intensity_km_per_mol": 735, "total_intensity_km_per_mol": 2260, "highest_polar_longitudinal_frequency_cm-1": 551, "lines": [{"frequency_cm-1": 95, "symmetry": "Eg", "relative_intensity": null, "raman_active": true, "kinetic_energy": "Bi 66%, F 33%"}, {"frequency_cm-1": 98, "symmetry": "Eu (⊥ c)", "relative_intensity": 11, "raman_active": false, "kinetic_energy": "F 93%"}, {"frequency_cm-1": 114, "symmetry": "Au (∥ c)", "relative_intensity": 71, "raman_active": false, "kinetic_energy": "F 69%, Bi 28%"}, {"frequency_cm-1": 123, "symmetry": "Bg", "relative_intensity": null, "raman_active": true, "kinetic_energy": "Bi 68%, F 22%"}, {"frequency_cm-1": 123, "symmetry": "Eg", "relative_intensity": null, "raman_active": true, "kinetic_energy": "F 66%, Bi 31%"}, {"frequency_cm-1": 137, "symmetry": "Ag", "relative_intensity": null, "raman_active": true, "kinetic_energy": "F 100%"}, {"frequency_cm-1": 184, "symmetry": "Bg", "relative_intensity": null, "raman_active": true, "kinetic_energy": "F 73%, Bi 25%"}, {"frequency_cm-1": 191, "symmetry": "Au (∥ c)", "relative_intensity": 0, "raman_active": false, "kinetic_energy": "F 87%"}, {"frequency_cm-1": 194, "symmetry": "Eu (⊥ c)", "relative_intensity": 100, "raman_active": false, "kinetic_energy": "F 84%, Bi 15%"}, {"frequency_cm-1": 202, "symmetry": "Bu", "relative_intensity": null, "raman_active": false, "kinetic_energy": "F 100%"}, {"frequency_cm-1": 237, "symmetry": "Eg", "relative_intensity": null, "raman_active": true, "kinetic_energy": "F 99%"}, {"frequency_cm-1": 243, "symmetry": "Ag", "relative_intensity": null, "raman_active": true, "kinetic_energy": "F 100%"}, {"frequency_cm-1": 254, "symmetry": "Bg", "relative_intensity": null, "raman_active": true, "kinetic_energy": "F 91%"}, {"frequency_cm-1": 281, "symmetry": "Eu (⊥ c)", "relative_intensity": 5, "raman_active": false, "kinetic_energy": "F 87%"}, {"frequency_cm-1": 289, "symmetry": "Au (∥ c)", "relative_intensity": 19, "raman_active": false, "kinetic_energy": "F 82%, Li 18%"}, {"frequency_cm-1": 311, "symmetry": "Eg", "relative_intensity": null, "raman_active": true, "kinetic_energy": "F 82%, Li 16%"}, {"frequency_cm-1": 327, "symmetry": "Bg", "relative_intensity": null, "raman_active": true, "kinetic_energy": "F 97%"}, {"frequency_cm-1": 340, "symmetry": "Bu", "relative_intensity": null, "raman_active": false, "kinetic_energy": "F 100%"}, {"frequency_cm-1": 364, "symmetry": "Au (∥ c)", "relative_intensity": 23, "raman_active": false, "kinetic_energy": "Li 65%, F 35%", "motion": "stretches Li–F"}, {"frequency_cm-1": 397, "symmetry": "Ag", "relative_intensity": null, "raman_active": true, "kinetic_energy": "F 100%"}, {"frequency_cm-1": 400, "symmetry": "Bg", "relative_intensity": null, "raman_active": true, "kinetic_energy": "Li 81%, F 16%", "motion": "stretches Li–F"}, {"frequency_cm-1": 419, "symmetry": "Bu", "relative_intensity": null, "raman_active": false, "kinetic_energy": "F 100%"}, {"frequency_cm-1": 434, "symmetry": "Eu (⊥ c)", "relative_intensity": 79, "raman_active": false, "kinetic_energy": "Li 89%", "motion": "stretches Li–F"}, {"frequency_cm-1": 448, "symmetry": "Eg", "relative_intensity": null, "raman_active": true, "kinetic_energy": "Li 81%, F 19%", "motion": "stretches Li–F"}]}, "ground_state": {"method": "r²SCAN", "program": "dft", "energy_above_hull_meV_per_atom": 0, "magnetic_order": "none"}, "notes_on_the_results": {"notes": ["The Born charges, as means over directions and each element's atoms, are 1.16 for Li, 4.34 for Bi and −1.38 for F. A line's dipole needn't follow from the mean Born charges, since their principal values run from −2.18 to −0.62 for F.", "The remaining notes are on the crystal's structure and ground state.", "Learned potentials relaxed some other structures of this formula and put them higher, and DFT didn't calculate them, so one may still be lower."]}, "run_times": {"this_property": ["r²SCAN DFPT Γ-point phonons, permittivity and Born charges with their ground state (12 atoms, 75 k-points, further k-points of its own for the field's response): 15 s on 16 vCPUs (AMD EPYC)."]}}